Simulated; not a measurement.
{"title": "Selective deposition: a molecule's loss from a full layer of SiMe₂(NMe₂)₂ [bis(dimethylamino)dimethylsilane] on Cu₂O(100) with 5.6 bridging OH per nm² (a model of copper's native oxide), by H₂ [hydrogen]", "notation": "A star marks what is bound to the surface. Where an atom or a bond is called the face's, it may be the layer's.", "scope": "Only a few sorts of loss were searched, and “the by-product” is whatever leaves the layer. No other isomer of what leaves was searched.", "series": [{"series": "Selective deposition: a molecule's loss from a layer of SiMe₂(NMe₂)₂ [bis(dimethylamino)dimethylsilane] on each surface, by H₂ [hydrogen]", "what_changes": "the surface"}, {"series": "Selective deposition: a molecule's loss from a layer of each inhibitor on Cu₂O(100) with 5.6 bridging OH per nm² (a model of copper's native oxide), by H₂ [hydrogen]", "what_changes": "the inhibitor"}, {"series": "Selective deposition: a molecule's loss from a layer of SiMe₂(NMe₂)₂ [bis(dimethylamino)dimethylsilane] on Cu₂O(100) with 5.6 bridging OH per nm² (a model of copper's native oxide), by each co-reactant", "what_changes": "the co-reactant"}], "method": {"slab": "The slab was cut from the bulk crystal, with 4 planes of Cu, and an H on each outer O of both sides, so that every Cu is Cu(I) with two bonds. The whole slab was relaxed, and its lower half then held. Three anneals of 1.5 ps from 550 K in r²SCAN+rVV10 found no lower form. It carries a layer of SiC₄H₁₂N from SiMe₂(NMe₂)₂, held by Si–O bonds, in place of some of the face's H (SiMe₂(NMe₂)₂ + H* → SiC₄H₁₂N* + C₂H₇N), with 2 in the cell, or 1.4 per nm². Learned potentials proposed that packing, and it's full by our own criterion. For each sort of loss up to three molecules were tried, from the half that the potential finds better held (or the nearest pairs, for a disulfide), and the easiest is given. A weaker one may go sooner, and the last ones later. For this record DFT relaxed all but the 56 held atoms of the slab's 154 (Cu₆₄Si₂C₈H₃₈N₂O₄₀), in a periodic cell of 11.96 by 11.96 Å at 90° (1.43 nm²) that is 27.5 Å high.", "dft": "Plane-wave PAW DFT, with a cutoff of 540 eV (around which the plane waves fade out), the Γ point alone, Gaussian smearing of 0.01 eV and a dipole correction. Each gas is one molecule in a box, at the same cutoff. Structures were converged on r²SCAN+rVV10's own forces, to 0.03 eV/Å unless a doubt says otherwise, by our optimiser, in which a learned potential only chooses the next point. Each energy is then a single point with a search for lower electronic states, magnetic ones included. The values in HSE06-D3(BJ), optB88-vdW and rev-vdW-DF2 are such single points on r²SCAN+rVV10's structures, and not those methods' own minima or saddles. ωB97M-V was run only where r²SCAN+rVV10 gives the slab a gap of over 1.2 eV in all the states concerned.", "search_for_poses": "The bound state is the lowest unreacted one that the searches for reactions met, so only places near the reacting sites were tried.", "search_for_reactions": "The sorts of reaction were chosen by rule, from the molecule's groups and the face's sites. Each was searched with the potential PET-MAD (PET-MAD-S 1.6, learned from r²SCAN without spin), with D3(BJ) added, from many docked starts at a few sites of each kind, by climbing from half-made bonds and by driving them. DFT followed the likeliest paths of the likeliest sorts, going by their tops and by how firmly their products are held. A product is its own path's, and a lower one may lie at another site. A saddle has a negative curvature in DFT, and was followed down on both sides. No barrier was searched for between the gas, the bound state and a path's own start. A lower path, or another reaction altogether, may exist.", "warnings": "The optimiser's points go through the program's interface for dynamics, which can warn of a trajectory's energy whenever the search jumps to an unrelated structure. A real change of electronic state at a given structure shows against its single point, and is then listed as a doubt.", "states": "All of these are r²SCAN+rVV10's, unless a key names another method. An atom's number is its place in the cell, and a bonded neighbour is any atom within about 1.3 times the sum of the covalent radii, which at a saddle can be a mere contact. Energies count from the surface before the step, with any arriving gas far away. An imaginary wavenumber is from DFT's curvature along a direction that the optimiser's model gave, so its size is a lower limit. A slab's gap and edges are those of the whole thin slab at its k-points, surface states and underside included, so they aren't the material's own. Where a molecule has no bound empty level, its LUMO is a state of its box. The dipole is the whole cell's, and is positive where its positive end is on top. Lists of vibrations hold the other atoms still, and so can give a smaller imaginary one. Positions are those of the molecule and the atoms that hold it, with the vacuum along +z."}, "known_errors": ["This method's transition states missed our check against measurements: r²SCAN+rVV10 put 18 of 19, mostly of small molecules on silicon and metals, lower against the gas than experiments do, and was off by 0.38 eV on average (76% of their mean size, or 3.7 decades in a rate at 250 °C), and rev-vdW-DF2 by 0.30 eV (59%). A second check judged r²SCAN+rVV10's mean errors by pass marks that we fixed beforehand. Its measurements are mostly of small molecules, and its desorptions mostly of weakly bound ones, near 200 K. The 55 free-energy barriers to desorption from metals were 22% off, mostly too high, which passes, but is no better than guessing one value for all (rev-vdW-DF2 was 30% off, mostly too low, and misses). Without Au and Ag r²SCAN+rVV10's error is 32%, which would miss. The 31 on bare oxides and graphite were 18% off, which passes (rev-vdW-DF2 was 29% off, and misses). The 20 prefactors of desorption were 1.5 decades off, mostly too high, which only just passes, but is no better than guessing one value for all. The 16 free-energy barriers to a first reaction on metals were 26% off, mostly too low, which misses (rev-vdW-DF2 was 26% off, mostly too low, and misses). The 14 free-energy barriers to a layer's decomposition on metals were 51% off, mostly too high, which misses, and is no better than guessing one value for all (rev-vdW-DF2 was 50% off, and misses). The worst was four times too high, in a perfect layer that left its fragments no free site, and 3 more layers gave no value. The 10 chances that a precursor reacts at a collision were 4.2 decades off, too high in 8, which misses, and is no better than guessing one value for all (rev-vdW-DF2 was 4.0 decades off, too high in 8, and misses). About half of those references are our estimates from the dose that saturates a face, whereas the calculation is for its best site. The 12 chances that H₂ or CH₄ reacts at a collision with a metal were 1.6 decades off, too high in 12, which passes (rev-vdW-DF2 was 1.0 decades off, too high in 10, and passes). The 43 full layers' densities were 27% off, which misses. On metals the outcome was right for 42 of 43 molecules that react on heating, and 18 of 27 that leave whole, which misses. Another 5 of its slowest cases hadn't ended. No rate was checked for a precursor of Mo, Ru or Hf, on a native oxide, or for any precursor on a layer.", "Outside the rates, energies are electronic ones, extrapolated to no smearing, with no zero-point, thermal or entropy terms and no spin–orbit coupling. They hold for this slab and coverage, and the slab's size wasn't varied for this case.", "The layer is one small, perfect patch, and its neighbours' rearranging adds noise to every energy. A molecule beside a gap, a step or an earlier loss may go much sooner. One that has made further bonds to the face or to its neighbours, which this layer leaves out, may go much later.", "These are calculated steps on ideal slabs, and no forecast of whether or where a film grows, even where the methods agree. A rule that we built on such steps called 22 of 50 published cases of selective deposition rightly (44%), where always saying “no selectivity” gets 25."], "doubts": ["A real native oxide is disordered, can have Cu(II) at its top, and has the metal beneath it. This slab has none of those, and no Cu that lacks a bond."], "binding": {"value": {"quantity": "adsorption energy, which is negative where it binds. With its sign turned it's the barrier to desorption, if none lies in the way of adsorption", "eV": {"r²SCAN+rVV10": -0.07, "HSE06-D3(BJ)": -0.04, "optB88-vdW": -0.04, "rev-vdW-DF2": -0.03}, "agreement": "The slab's 4 methods with dispersion agree on the sign, and span 0.04 eV, about a value near zero."}, "held_by": "no bond or hydrogen bond, going by distances", "shortest_distances_Å": {"its H to the face's O": 2.53}, "states": {"the surface alone": {"bonded_neighbours_Å": {"O99": "H115 0.97, Cu91 1.85, Cu83 1.85", "H118": "O104 0.97"}, "bader_charges_e": {"O99": -1.16, "H118": 0.56}, "gap_eV": {"r²SCAN+rVV10": 1.16, "HSE06-D3(BJ)": 2.4}, "band_edges_from_the_vacuum_eV": {"r²SCAN+rVV10": {"highest_filled": -3.72, "lowest_empty": -2.56}, "HSE06-D3(BJ)": {"highest_filled": -4.48, "lowest_empty": -2.08}}, "dipole_e_Å": 0.36}, "the free molecule": {"bonded_neighbours_Å": {"H155": "H156 0.74", "H156": "H155 0.74"}, "bader_charges_e": {"H155": 0.0, "H156": 0.0}, "homo_lumo_gap_eV": {"r²SCAN+rVV10": 10.91, "HSE06-D3(BJ)": 11.49}}, "the bound molecule": {"bonded_neighbours_Å": {"O99": "H115 0.97, Cu91 1.85, Cu83 1.85", "H118": "O104 0.97", "H155": "H156 0.75", "H156": "H155 0.75"}, "bader_charges_e": {"O99": -1.16, "H118": 0.56, "H155": 0.03, "H156": -0.03, "sum over the atoms from the gas": -0.01}, "gap_eV": {"r²SCAN+rVV10": 1.16, "HSE06-D3(BJ)": 2.41}, "dipole_e_Å": 0.33}}, "vibrations": {"method": "r²SCAN+rVV10, harmonic, with imaginary wavenumbers written as negative", "moving_atoms": "H2", "zero_point_energy_less_the_reactants_eV": 0.07, "wavenumbers_per_cm": [4334, 385, 310, 181, 169, 109]}, "positions_Å": "Cu83 3.00 13.33 13.87; Cu91 3.01 10.48 13.92; O99 2.99 11.93 15.07; O104 -0.04 14.91 15.03; H115 3.80 11.93 15.59; H118 0.77 14.89 15.55; H155 1.47 12.94 16.83; H156 1.11 13.31 17.37"}, "reactions": [{"sort": "the group's replacement by the co-reactant", "equation": "C₄H₁₂NOSi* + H₂ → C₄H₁₃NOSi + H*", "reacting_bonds": {"where_the_path's_search_began": "at a Cu atom bonded to two O, for the first molecule that was tried", "bonds_to_form": ["H156–O102", "H155–Cu86"], "bonds_to_break": ["H155–H156"], "bonds_free_to_break_or_stay": ["O102–Cu86", "O102–Cu94"]}, "outcome": "One saddle was found on the path.", "values": [{"quantity": "barrier, from the bound molecule to the highest saddle", "eV": {"r²SCAN+rVV10": 0.91, "HSE06-D3(BJ)": 0.96, "optB88-vdW": 0.99, "rev-vdW-DF2": 0.92}, "agreement": "The slab's 4 methods with dispersion span 0.08 eV, or 9% of r²SCAN+rVV10's value."}, {"quantity": "energy of the highest saddle, from the reactants apart", "eV": {"r²SCAN+rVV10": 0.84, "HSE06-D3(BJ)": 0.92, "optB88-vdW": 0.94, "rev-vdW-DF2": 0.89}, "agreement": "The slab's 4 methods with dispersion agree on the sign, and span 0.10 eV, or 12% of r²SCAN+rVV10's value."}, {"quantity": "reaction energy with all the products on the surface, from the reactants apart", "eV": {"r²SCAN+rVV10": 0.71, "HSE06-D3(BJ)": 0.75, "optB88-vdW": 0.81, "rev-vdW-DF2": 0.75}, "agreement": "The slab's 4 methods with dispersion agree on the sign, and span 0.10 eV, or 14% of r²SCAN+rVV10's value."}, {"quantity": "reaction energy with the by-product in the gas, from the reactants apart", "eV": {"r²SCAN+rVV10": 0.91, "HSE06-D3(BJ)": 1.05, "optB88-vdW": 1.11, "rev-vdW-DF2": 0.79}, "agreement": "The slab's 4 methods with dispersion agree on the sign, and span 0.32 eV, or 35% of r²SCAN+rVV10's value."}, {"quantity": "desorption energy of the by-product, which includes the surface's relaxation afterwards, with no barrier searched for", "eV": {"r²SCAN+rVV10": 0.2, "HSE06-D3(BJ)": 0.3, "optB88-vdW": 0.3, "rev-vdW-DF2": 0.04}, "agreement": "The slab's 4 methods with dispersion agree on the sign, and span 0.26 eV, or 130% of r²SCAN+rVV10's value."}], "states": [{"state": "the path's start", "is": "a minimum", "energy_eV": -0.07, "lengths_Å": {"H156–O102": 5.18, "H155–Cu86": 4.21, "H155–H156": 0.75, "O102–Cu86": 1.84, "O102–Cu94": 1.86}, "bonded_neighbours_Å": {"Cu86": "O75 1.84, O102 1.84, Cu94 2.76, Cu95 2.82", "Cu94": "O73 1.84, O102 1.86, Cu70 2.75, Cu86 2.76, Cu85 2.77, Cu61 2.81", "O102": "Si137 1.64, Cu86 1.84, Cu94 1.86", "H155": "H156 0.75", "H156": "H155 0.75"}, "bader_charges_e": {"Cu86": 0.6, "Cu94": 0.6, "O102": -1.46, "H155": 0.03, "H156": -0.03, "sum over the atoms from the gas": -0.01}, "gap_eV": {"r²SCAN+rVV10": 1.16, "HSE06-D3(BJ)": 2.41}, "dipole_e_Å": 0.33}, {"state": "the saddle", "is": "a saddle", "energy_eV": 0.84, "lengths_Å": {"H156–O102": 1.41, "H155–Cu86": 1.55, "H155–H156": 0.93, "O102–Cu86": 2.83, "O102–Cu94": 1.85}, "angles_deg": {"H155–H156–O102": 168, "Cu86–O102–H156": 29, "Cu94–O102–H156": 103, "H156–H155–Cu86": 85, "O102–Cu86–H155": 55}, "imaginary_wavenumber_per_cm": 389, "bonded_neighbours_Å": {"Cu86": "H155 1.55, H156 1.74, O75 1.84, Cu91 2.61", "Cu94": "O73 1.84, O102 1.85, Cu85 2.66, Cu61 2.79", "O102": "Si137 1.63, Cu94 1.85", "H155": "H156 0.93, Cu86 1.55", "H156": "H155 0.93, Cu86 1.74"}, "bader_charges_e": {"Cu86": 0.51, "Cu94": 0.61, "O102": -1.46, "H155": -0.25, "H156": 0.31}, "gap_eV": {"r²SCAN+rVV10": 1.16, "HSE06-D3(BJ)": 2.39}, "dipole_e_Å": 0.33}, {"state": "the path's end", "is": "a minimum", "energy_eV": 0.71, "lengths_Å": {"H156–O102": 1.04, "H155–Cu86": 1.49, "H155–H156": 1.33, "O102–Cu86": 2.98, "O102–Cu94": 1.88}, "bonded_neighbours_Å": {"Cu86": "H155 1.49, O75 1.84, Cu91 2.60, Cu67 2.73, Cu96 2.76", "Cu94": "O73 1.83, O102 1.88, Cu85 2.68, Cu61 2.80", "O102": "H156 1.04, Si137 1.67, Cu94 1.88", "H155": "Cu86 1.49", "H156": "O102 1.04"}, "bader_charges_e": {"Cu86": 0.37, "Cu94": 0.6, "O102": -1.45, "H155": -0.35, "H156": 0.57}, "gap_eV": {"r²SCAN+rVV10": 1.16, "HSE06-D3(BJ)": 2.39}, "dipole_e_Å": 0.42}, {"state": "the surface after the step", "is": "a minimum", "lengths_Å": {"H155–Cu86": 1.57}, "bonded_neighbours_Å": {"Cu86": "H155 1.57, O75 1.87, Cu94 2.36, Cu70 2.69, Cu62 2.71", "Cu94": "H155 1.57, O73 1.87, Cu86 2.36, Cu62 2.69, Cu70 2.69", "H155": "Cu94 1.57, Cu86 1.57"}, "bader_charges_e": {"Cu86": 0.42, "Cu94": 0.42, "H155": -0.29}, "gap_eV": {"r²SCAN+rVV10": 1.19, "HSE06-D3(BJ)": 2.43}, "band_edges_from_the_vacuum_eV": {"r²SCAN+rVV10": {"highest_filled": -3.99, "lowest_empty": -2.8}, "HSE06-D3(BJ)": {"highest_filled": -4.73, "lowest_empty": -2.31}}, "dipole_e_Å": 0.14, "other_bonds_since_the_reactants": "Cu86–Cu94 and Cu94–H155 formed"}, {"state": "the leaving gas", "is": "a molecule of SiC₄H₁₃NO", "lengths_Å": {"H156–O102": 0.96}, "bonded_neighbours_Å": {"O102": "H156 0.96, Si137 1.65", "H156": "O102 0.96"}, "bader_charges_e": {"O102": -1.43, "H156": 0.58}, "homo_lumo_gap_eV": {"r²SCAN+rVV10": 4.88, "HSE06-D3(BJ)": 5.26}}], "vibrations_at_its_top": {"method": "r²SCAN+rVV10, harmonic, with imaginary wavenumbers written as negative", "moving_atoms": "C4H15CuNOSi", "zero_point_energy_less_the_reactants_eV": 0.1, "wavenumbers_per_cm": [3115, 3102, 3097, 3091, 3089, 3076, 3072, 3036, 3025, 3012, 2992, 2938, 2937, 2074, 1677, 1512, 1490, 1484, 1471, 1463, 1456, 1447, 1446, 1440, 1426, 1278, 1268, 1256, 1172, 1159, 1119, 1109, 1071, 1056, 986, 961, 911, 891, 852, 807, 785, 739, 692, 679, 609, 450, 387, 383, 368, 354, 286, 259, 248, 246, 240, 216, 200, 169, 161, 145, 127, 108, 99, 92, 66, 60, 57, 47, -395]}, "positions_Å": {"the saddle": "Cu61 -1.48 5.96 11.87; O73 0.01 5.98 12.95; O75 0.00 11.95 12.89; Cu85 -3.09 7.36 13.82; Cu86 0.59 10.68 14.07; Cu91 3.19 10.50 13.88; Cu94 -0.44 7.41 14.02; O102 -0.74 8.58 15.41; Si137 -1.33 8.23 16.90; C138 -0.29 9.14 18.15; H139 -0.61 8.92 19.17; H140 0.77 8.87 18.06; H141 -0.36 10.22 18.01; C142 -3.12 8.71 17.07; H143 -3.28 9.70 16.63; H144 -3.45 8.75 18.11; H145 -3.75 7.98 16.54; C146 0.12 5.92 17.05; N147 -1.22 6.49 17.11; C148 -1.99 5.89 18.19; H149 0.71 6.38 16.25; H150 0.66 6.05 18.00; H151 0.06 4.85 16.84; H152 -2.00 4.80 18.08; H153 -3.02 6.23 18.17; H154 -1.56 6.11 19.18; H155 1.15 9.94 15.30; H156 0.34 9.48 15.30", "the surface after the step": "Cu62 1.52 8.92 11.88; Cu70 -1.50 8.99 11.81; O73 0.03 6.06 13.05; O75 -0.01 11.87 13.00; Cu86 -0.02 10.15 13.73; Cu94 -0.06 7.79 13.74; H155 -0.07 8.98 14.77"}}], "other_sorts_that_were_searched": [{"sort": "the group's removal with the co-reactant", "equation": "C₄H₁₂NSi* + H₂ → C₄H₁₃NSi + H*", "outcome": "The potential ranked it behind those above, so DFT didn't follow it."}], "rates": {"about": "Rates are by transition-state theory, from each named method's energies on r²SCAN+rVV10's structures, with a value for each temperature. The spread is the range of the methods' logarithms. rev-vdW-DF2 and optB88-vdW are close kin, so their agreement shows little. Gases are ideal, with their translation, rigid rotation, symmetry number and spin. Calculated vibrations are r²SCAN+rVV10's harmonic ones, of the whole molecule and of the surface's light atoms that it engages. A small imaginary one counts as real, and any under 50 cm⁻¹ is raised to that. Every site is taken to cover 0.2 nm², to match the calculated one, to ignore its neighbours and to trap each molecule that strikes it while it's empty. Desorption follows from that by detailed balance. “At once” marks a constant over kT/h, about 10¹³ s⁻¹, where this theory fails and no spread is given. A reaction's rate is how fast an unreacted site is converted for good, if that were its only reaction. A layer's group that leaves as a molecule counts as lost only once it's in the gas. The rate includes the wait for a molecule, so it can't exceed the collisions, and methods that all reach that limit may still differ on the barrier. Tunnelling, other conformers and a weakly bound molecule's free gliding are left out, so the spread isn't the whole error. These are single steps on an ideal face, and not rates of growth.", "celsius": [150, 250, 350, 450], "gas_pressure_Pa": 10, "log10_collisions_with_a_site_per_second": [5.3, 5.2, 5.2, 5.1], "the_whole_molecule": {"vibrations": "calculated", "entropy_of_adsorption_J_per_mol_K_at_250_C_and_1_bar": -81, "desorption": {"log10_rate_constant_per_second": {"r²SCAN+rVV10": ["at once", "at once", "at once", "at once"], "rev-vdW-DF2": ["at once", "at once", "at once", "at once"], "optB88-vdW": ["at once", "at once", "at once", "at once"], "HSE06-D3(BJ)": ["at once", "at once", "at once", "at once"]}}, "log10_share_of_sites_taken_if_it_did_not_react": {"r²SCAN+rVV10": [-8.2, -8.3, -8.2, -8.2], "rev-vdW-DF2": [-8.7, -8.6, -8.6, -8.5], "optB88-vdW": [-8.5, -8.5, -8.5, -8.4], "HSE06-D3(BJ)": [-8.6, -8.6, -8.5, -8.4], "spread": [0.5, 0.3, 0.4, 0.3]}}, "reactions": [{"equation": "C₄H₁₂NOSi* + H₂ → C₄H₁₃NOSi + H*", "vibrations": "calculated", "over_its_transition_state_from_the_bound_molecule": {"log10_prefactor_per_second_at_250_C": 10.8, "arrhenius_activation_energy_eV_at_250_C": {"r²SCAN+rVV10": 0.88, "rev-vdW-DF2": 0.88, "optB88-vdW": 0.95, "HSE06-D3(BJ)": 0.93}, "log10_rate_constant_per_second": {"r²SCAN+rVV10": [0.3, 2.3, 3.7, 4.6], "rev-vdW-DF2": [0.3, 2.3, 3.6, 4.6], "optB88-vdW": [-0.6, 1.6, 3.1, 4.1], "HSE06-D3(BJ)": [-0.3, 1.9, 3.3, 4.3], "spread": [0.9, 0.7, 0.6, 0.5]}}, "log10_reverse_rate_constant_per_second": {"r²SCAN+rVV10": [12.3, 12.5, 12.6, 12.7], "rev-vdW-DF2": [12.2, 12.4, 12.5, 12.6], "optB88-vdW": [12.2, 12.4, 12.5, 12.6], "HSE06-D3(BJ)": [11.8, 12.1, 12.3, 12.4], "spread": [0.5, 0.4, 0.3, 0.3]}, "desorption_of_its_by_product": "at once", "log10_chance_that_a_colliding_molecule_reacts_before_it_leaves": {"r²SCAN+rVV10": [-13.2, -11.1, -9.7, -8.7], "rev-vdW-DF2": [-13.7, -11.6, -10.1, -9.0], "optB88-vdW": [-14.4, -12.1, -10.6, -9.4], "HSE06-D3(BJ)": [-14.1, -11.9, -10.4, -9.3], "spread": [1.2, 1.0, 0.9, 0.7]}, "log10_rate_per_site_per_second": {"r²SCAN+rVV10": [-7.9, -5.9, -4.6, -3.6], "rev-vdW-DF2": [-8.5, -6.4, -4.9, -3.9], "optB88-vdW": [-9.1, -6.9, -5.4, -4.3], "HSE06-D3(BJ)": [-8.9, -6.7, -5.2, -4.1], "spread": [1.2, 1.0, 0.8, 0.7]}}]}, "run_times": ["r²SCAN+rVV10 relaxation, with the learned potential PET-MAD choosing the steps, 5 runs (136 to 156 atoms): 61 to 138 s each on 16 vCPUs (AMD EPYC).", "r²SCAN+rVV10 single point, with a search for lower electronic states, 8 runs (136 to 156 atoms): 131 to 425 s each on 16 vCPUs (AMD EPYC, Intel Xeon).", "r²SCAN+rVV10 relaxation of a molecule in the DFT code, with the learned potential PET-MAD choosing the steps, 2 runs (2 to 20 atoms): 13 to 39 s each on 8 vCPUs (AMD EPYC).", "r²SCAN+rVV10 single point of a molecule in the DFT code, with a search for lower electronic states, 2 runs (2 to 20 atoms): 18 to 43 s each on 8 vCPUs (AMD EPYC).", "search for the step's paths with the learned potential PET-MAD and D3(BJ), 2 runs (156 atoms): 1,027 to 2,058 s each on 32 vCPUs (AMD EPYC).", "r²SCAN+rVV10 search for saddles and their ends in the DFT code, with the learned potential PET-MAD choosing the steps (156 atoms): 526 s on 16 vCPUs (AMD EPYC).", "anneals by molecular dynamics, and relaxations with a learned potential, and not DFT (136 atoms): 56 s on one shared H100.", "rev-vdW-DF2 single point of a molecule in the DFT code, with a search for lower electronic states, 2 runs (2 to 20 atoms): 10 to 27 s each on 8 vCPUs (AMD EPYC).", "optB88-vdW single point of a molecule in the DFT code, with a search for lower electronic states, 2 runs (2 to 20 atoms): 10 to 28 s each on 8 vCPUs (AMD EPYC).", "HSE06-D3(BJ) single point of a molecule in the DFT code, with a search for lower electronic states (2 atoms): 9 s on 8 vCPUs (AMD EPYC).", "HSE06-D3(BJ) single point of a molecule in the DFT code, with a search for lower electronic states (20 atoms): 30 s on 16 vCPUs (AMD EPYC).", "rev-vdW-DF2 single point, with a search for lower electronic states (154 atoms): 74 s on 16 vCPUs (AMD EPYC).", "optB88-vdW single point, with a search for lower electronic states (154 atoms): 139 s on 16 vCPUs (AMD EPYC).", "HSE06-D3(BJ) single point, with a search for lower electronic states (154 atoms): 22 s on one H200.", "rev-vdW-DF2 single points on 4 structures in the DFT code, with a search for lower electronic states (156 atoms): 426 s on 16 vCPUs (Intel Xeon).", "optB88-vdW single points on 4 structures in the DFT code, with a search for lower electronic states (156 atoms): 430 s on 16 vCPUs (Intel Xeon).", "HSE06-D3(BJ) single points on 4 structures in the DFT code, with a search for lower electronic states (156 atoms): 2,987 s on 16 vCPUs (AMD EPYC).", "r²SCAN+rVV10 force constants by finite differences in the DFT code, 12 runs (136 to 156 atoms): 130 to 2,821 s each on 16 vCPUs (AMD EPYC, Intel Xeon).", "r²SCAN+rVV10 force constants by finite differences in the DFT code, 2 runs (2 to 20 atoms): 25 to 770 s each on 8 vCPUs (AMD EPYC)."]}